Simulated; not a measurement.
{"formula": "Ca6VN5", "space_group": "P6_3/mcm", "property": "spin–orbit splittings at the band edges", "method": {"name": "r²SCAN with spin–orbit coupling", "program": "dft", "known_error": "In our tests on 11 semiconductors with no atom heavier than tellurium, r²SCAN's split-off energies were typically 5% under the measured ones (in Carrier and Wei, arXiv:cond-mat/0403409), while its gaps are usually too narrow, and its spin splittings have had only one test against measurement (Sakano et al., arXiv:1205.3005)."}, "notes": ["The bands, and so the gap, were made self-consistent with spin–orbit coupling, with no atom moved.", "The crystal has an inversion, which with time reversal keeps every level twofold, so no band's spins are split.", "The remaining notes are on the crystal's structure and ground state.", "The gap in r²SCAN is typically 20 to 30% too narrow, by our tests."], "values": {"r²SCAN_gap_without_the_coupling_eV": 1.45, "r²SCAN_gap_with_the_coupling_eV": 1.45, "valence_top_at": "K", "conduction_bottom_at": "M", "valence_spin_splitting_meV": 0, "valence_spin_splitting_coefficient_α_eV_Å": 0, "conduction_spin_splitting_meV": 0, "conduction_spin_splitting_coefficient_α_eV_Å": 0}, "structure": {"cell": {"a": 6.258, "c": 12.256}, "sites": [["Ca", "12k", 0.4017, 0, 0.1184], ["V", "2a", 0, 0, 0.25], ["N", "4d", "1/3", "2/3", 0], ["N", "6g", 0.713, 0, 0.25]], "relaxed_in": "r²SCAN", "starting_structure": "a guess, made by putting other elements into another crystal's structure, and relaxing or resizing it with learned potentials"}, "ground_state": {"method": "r²SCAN", "program": "dft", "energy_above_hull_meV_per_atom": 39, "magnetic_order": "none"}, "notes_on_the_results": {"notes": ["Without the coupling, neither edge is a threefold level that lies clear of the other bands, so no split-off energy is given."]}, "run_times": {"this_property": ["r²SCAN+SOC single point with band energies (24 atoms, 32 k-points, with a search for the band edges over many further k-points): 25 s on 16 vCPUs (AMD EPYC)."]}}